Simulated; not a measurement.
{"formula": "Tl2MnBrCl3", "space_group": "Immm", "property": "magnetic ground state among collinear orders", "method": {"name": "r²SCAN+U+rVV10 (U = 1.7 eV on Mn)", "program": "dft", "known_error": "On oxides and halides with a U in our tests, it told rightly whether a magnet has a net moment or is an antiferromagnet in 158 of 184, missed measured ordered moments by 0.3 μB on average, and gave an order to 10 of 11 that really have none. Its competing phases and elements may have used any of our builds. Put on one zero, their energies agreed within 0.13 meV per atom in nine of ten, but about one magnetic run in fifty ended in another state."}, "notes": ["The moments are spins alone, and a site's is that within a sphere whose radius is about 0.4 of its atom's shortest bond.", "The values with spin–orbit coupling rest on a further run, with no atom moved and the spins started along c. All the others leave it out.", "In our tests on five chlorides and bromides, the gap in r²SCAN with a U was up to 1.5 eV too narrow.", "With spin–orbit coupling a gap in r²SCAN+U+rVV10 is usually too narrow, so it needn't be nearer the real one than the gap without."], "caution": "Some of these results are doubtful; see the notes after them.", "values": {"magnetic_order": "antiferromagnetic", "kind_of_order_is_decided_in_this_method": true, "net_moment_μB_per_formula_unit": 0.0, "site_moments_μB": {"Mn": [4.41, -4.41]}, "with_spin_orbit": {"sizes_of_spin_moments_μB": {"Mn": 4.41}}, "without_it_on_the_same_k_points": {"sizes_of_spin_moments_μB": {"Mn": 4.41}}, "list_of_orders": [{"order": "the ground state's order (spins opposed in all of the Mn–Mn pairs at 4.98 Å, all at 5.25 Å and half at 8.65 Å)", "energy_meV_per_magnetic_atom": -36}, {"order": "spins opposed in none of the Mn–Mn pairs at 4.98 Å, all at 5.25 Å and half at 8.65 Å", "energy_meV_per_magnetic_atom": -21}, {"order": "spins opposed in all of the Mn–Mn pairs at 4.98 Å, none at 5.25 Å and half at 8.65 Å", "energy_meV_per_magnetic_atom": -18.8}, {"order": "spins opposed in none of the Mn–Mn pairs at 4.98 Å, none at 5.25 Å and all at 8.65 Å", "energy_meV_per_magnetic_atom": -0.1}, {"order": "parallel spins", "energy_meV_per_magnetic_atom": 0}]}, "structure": {"cell": {"a": 4.968, "b": 5.244, "c": 15.7}, "sites": [["Tl", "4i", 0, 0, 0.3558], ["Mn", "2a", 0, 0, 0], ["Br", "2d", 0.5, 0, 0.5], ["Cl", "2b", 0, 0.5, 0.5], ["Cl", "4i", 0, 0, 0.1601]], "relaxed_in": "r²SCAN+U+rVV10 (U = 1.7 eV on Mn)", "starting_structure": "a calculated one from the Alexandria database"}, "ground_state": {"method": "r²SCAN+U+rVV10", "program": "dft", "energy_above_hull_meV_per_atom": 64}, "notes_on_the_results": {"notes": ["By their coarse meshes of k-points, the list's energies can be several meV off.", "Spins are opposed in all of the Mn–Mn pairs at 4.97 Å and in all at 5.24 Å. The spins form alternating (110) layers, 3.6 Å apart. The pairs that Br or Cl bridges at over 140° are Mn–Cl–Mn at 4.97 Å (180°), all opposed; and Mn–Br–Mn at 5.24 Å (180°), all opposed.", "This is the lowest state found from five collinear starts. The list's distances and energies, per Mn, are from rougher runs with fewer k-points, on the structure relaxed from parallel spins. With the two compared states relaxed and with the full k-points, this state lies 37 meV per Mn below parallel spins."]}}